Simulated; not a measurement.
{"formula": "LaMnSi2", "space_group": "Cmcm", "property": "surface energy and work function", "of": {"face": "(1 5 0)", "termination": "Mn, with Si at 0.24 Å beneath it as cut"}, "method": {"name": "r²SCAN on a slab", "program": "dft", "known_error": "In our r²SCAN tests on four faces of Fe and Ni, work functions were 0.25 to 1.0 eV too low, and Fe's mean surface energy matched measurement; other magnets' are untested."}, "notes": ["The slab was started in the crystal's magnetic order, and no other was tried at the face.", "The surface stress is rough: in our test on one face of a metal, it went from 0.8 to 1.9 N/m with the mesh and the thickness.", "The moments are sizes, for each element's outermost atoms, however deep those lie. Each is within a sphere whose radius is about 0.4 of its atom's shortest bond, so a change in that bond at the face changes the value by that alone.", "The cut breaks 17.3 La–Si (3.17 to 3.25 Å), 10.4 La–Mn (3.37 to 3.42 Å), 3.5 Mn–Mn (2.98 Å), 3.5 Mn–Si (2.53 Å) and 3.5 Si–Si (2.47 Å) bonds per nm², for the two new faces together.", "The slab is bare and stoichiometric. A learned potential (PET-OMat) chose its cut and starting positions, from which r²SCAN relaxed it. A reconstruction may have been missed, and no other thickness was tried.", "The remaining notes are on the crystal's structure and ground state.", "r²SCAN can give a metal moments that are too large, or that the real one lacks, and can choose the wrong order."], "structure": {"cell": {"a": 4.268, "b": 17.694, "c": 4.159}, "sites": [["La", "4c", 0, 0.0995, 0.25], ["Mn", "4c", 0, 0.7508, 0.25], ["Si", "4c", 0, 0.3272, 0.25], ["Si", "4c", 0, 0.4668, 0.25]], "relaxed_in": "r²SCAN", "starting_structure": "a measured one from the Crystallography Open Database", "slab": {"atoms": 64, "thickness_A": 10.9, "surface_cell": {"a": 4.16, "b": 27.72, "gamma": 90.0}}}, "values": {"surface_energy_J_per_m2": 1.01, "work_function_eV": 3.62, "tensile_surface_stress_averaged_over_directions_N_per_m": 0.9, "outer_atoms_move_out_from_slab_middle_A": {"Mn": -0.23}, "moment_within_spheres_of_topmost_atoms_μB": {"Mn": 3.87}, "their_moment_within_spheres_in_the_crystal_μB": {"Mn": 3.5}}, "ground_state": {"method": "r²SCAN", "program": "dft", "energy_above_hull_meV_per_atom": 0, "magnetic_order": "antiferromagnetic"}, "run_times": {"this_property": ["The learned potential PET-OMat, first guess at the structure, which DFT may not use (16 atoms): 11 s on 4 vCPUs (Intel Xeon).", "The learned potential PET-OMat, screening and relaxations of candidate slabs, 3 runs (at most 96 atoms): from 46 s (1 face) to 2.3 min (14 faces) on 16 vCPUs, summing to 4.2 min.", "r²SCAN relaxation in a fixed cell (64 atoms, 18 k-points, spin-polarised, cell with vacuum, 5 steps): 7 s on one H100 GPU.", "r²SCAN relaxation in a fixed cell, 3 runs (spin-polarised, cell with vacuum): from 46 s (16 atoms, 81 k-points, 4 steps) to 2.3 min (48 atoms, 27 k-points, 5 steps) on 16 vCPUs (AMD EPYC), summing to 4.3 min.", "r²SCAN single point, 6 runs (spin-polarised): from 46 s (16 atoms, 169 k-points, cell with vacuum) to 4.3 min (48 atoms, 52 k-points, cell with vacuum) on 16 vCPUs (AMD EPYC), summing to 9.4 min.", "r²SCAN single point, 2 runs (16 atoms, spin-polarised): 2.0 min (624 k-points) and 2.1 min (676 k-points) on 4 vCPUs (Intel Xeon 6975P-C).", "Together these used 5.1 vCPU-hours and 7 s of an H100.", "These runs were for 4 cuts of its faces together."]}}